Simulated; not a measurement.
{"formula": "SmCuTeS", "space_group": "Pbca", "property": "band gap under pressure", "method": {"name": "r²SCAN, from cells of slightly less and more volume with the shape and atoms relaxed, at 0 K", "program": "our DFT code", "known_error": "In our tests of r²SCAN on nine mostly stiff crystals without moments, the gap's dE/d ln V was on average 1.0 eV from the measured one and its dE/dP 7 meV per GPa, though a soft crystal's error per GPa can be many times that; none of those tests used our PAW files with 4f in the core."}, "notes": ["With 4f held in the core, the band edges are those of the other electrons, and the real crystal may have a 4f level between them.", "The remaining notes are on the crystal's structure and ground state.", "Sm is calculated as trivalent, with its 4f electrons held in the core, so their moment and levels are left out. Its PAW file is pslibrary's, regenerated with an added f projector that was set by agreement with VASP.", "Sm's empty 4f level may really lie below the conduction band, and narrow the gap.", "The ground state's band edges weren't searched for again with spin–orbit coupling, so its gap with that may be too wide. The ground state's two gaps alone don't show whether spin–orbit coupling has inverted the bands.", "r²SCAN puts Cu's and Ag's filled d levels too high, so such a compound's gap is typically 0.6 to 1.1 eV too narrow, and can close.", "With spin–orbit coupling a gap in r²SCAN is usually too narrow, unless the bands are inverted, so it needn't be nearer the real one than the gap without.", "The ground state's values with spin–orbit coupling are our DFT code's without it, plus the changes that VASP finds in r²SCAN, since our DFT code can't add it with our PAW files that hold 4f electrons in the core."], "caution": "Some of these results are doubtful; see the notes after them.", "values": {"gap_slope_with_pressure_meV_per_GPa": -23.7, "gap_slope_with_log_volume_eV": 1.67, "least_direct_gap_slope_with_log_volume_eV": 1.67, "hydrostatic_bulk_modulus_GPa": 70.4}, "structure": {"cell": {"a": 7.576, "b": 12.706, "c": 7.554}, "sites": [["Sm", "8c", 0.2408, 0.0678, 0.0226], ["Cu", "8c", 0.0698, 0.2076, 0.6634], ["Te", "8c", 0.2253, 0.6956, 0.3865], ["S", "8c", 0.0023, 0.0382, 0.7401]], "relaxed_in": "r²SCAN", "starting_structure": "a measured one from the Crystallography Open Database"}, "ground_state": {"method": "r²SCAN", "program": "our DFT code", "energy_above_hull_meV_per_atom": 0, "band_gap_eV": 0.25, "band_gap_with_spin_orbit_eV": 0.12, "magnetic_order_without_4f_moments": "none"}, "notes_on_the_results": {"notes": ["With 1% less and more volume (steps of 0.01 in ln V), and the shape and atoms relaxed, the pressure changes by +0.72 and −0.69 GPa, which is a bulk modulus of 70.4 GPa. Each 1% of volume changes a by 0.38%, b by 0.39% and c by 0.23%.", "The r²SCAN gap changes by −17 meV when squeezed and by +16 meV when stretched, so dE/d ln V is 1.67 eV and dE/dP is −23.7 meV per GPa.", "The gap stays direct, so the least direct gap has nearly the same slope.", "Spin–orbit coupling more than halves the gap in r²SCAN, so these values, which leave it out, may be far off.", "The remaining notes are on the crystal's structure and ground state.", "Learned potentials relaxed some other structures of this formula and put them higher, and DFT didn't calculate them, so one may still be lower."]}, "run_times": {"this_property": ["Our DFT code, r²SCAN relaxation in a fixed cell, 8 runs (32 atoms, 75 k-points): from 14 s (1 step) to 1.8 min (5 steps) on 16 vCPUs, summing to 8.4 min.", "Our DFT code, r²SCAN single point with band energies, 3 runs (32 atoms, 36 k-points, bands at 66 k-points): 47 s to 2.0 min each on 16 vCPUs (Intel Xeon), summing to 4.0 min.", "Together these used 3.3 vCPU-hours."]}}